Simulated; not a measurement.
{"formula": "BaTm2ZnO5", "space_group": "Pnma", "property": "the electronic and static permittivities, Born charges and optical vibrations at Γ", "method": {"name": "the dielectric response, starting from the crystal as relaxed in r²SCAN", "program": "our DFT code", "run_in": "r²SCAN", "as_run": ["Our DFT code calculated the response to a field and the vibrations at Γ by perturbation theory in r²SCAN, for the relaxed crystal."], "by_quantity": ["birefringence: r²SCAN, of the electrons alone, at long wavelengths; in size", "refractive index: r²SCAN, of the electrons alone, at long wavelengths"], "in_general": "Perturbation theory gives the electronic permittivity and, except in most magnets, the Born charges. Where it can't take the ground state's functional, another stands in. Harmonic vibrations give the ions' part. Against measurements, r²SCAN's electronic permittivity was typically 5% off (HSE06's 2%), at worst 31% high or 66% low, and the top frequency 3%. Across 120 crystals, r²SCAN's static permittivity was typically 4% off below 20, and 21% above. Our DFT code gives the electrons' response and force constants. A repeat uses VASP. Our own scripts take slopes where runs give only forces or Berry phases, impose symmetry and sum rules, find the modes, and apply Gonze and Lee's formulas.", "caveats": ["Our PAW files hold the 4f electrons of Tm in the core, as those of a trivalent ion, so its 4f moments and levels are left out unless a method treats that shell by name."]}, "notes": ["Our DFT code calculated the response to a field and the vibrations at Γ by perturbation theory in r²SCAN, for the relaxed crystal."], "structure": {"cell": {"a": 12.168, "b": 5.64, "c": 6.968}, "sites": [["Ba", "4c", 0.1008, 0.25, 0.0781], ["Tm", "4c", 0.2079, 0.25, 0.6213], ["Tm", "4c", 0.4256, 0.25, 0.9012], ["Zn", "4c", 0.349, 0.25, 0.3092], ["O", "4c", 0.3979, 0.25, 0.5787], ["O", "8d", 0.0659, 0.5006, 0.6639], ["O", "8d", 0.2246, 0.5004, 0.3617]], "relaxed_in": "r²SCAN", "starting_structure": "a measured one from the Crystallography Open Database"}, "values": {"electronic_permittivity": 4.18, "static_permittivity": 18.1, "refractive_index": 2.043, "birefringence": 0.017, "lowest_optical_vibration_at_Γ_in_cm⁻¹": 55, "highest_vibration_at_Γ_without_the_longitudinal_shift_in_cm⁻¹": 618, "highest_vibration_at_Γ_with_the_longitudinal_shift_in_cm⁻¹": 618}, "notes_on_the_results": {"notes": ["Electronic permittivity ε∞, with the ions held: 4.21 along a, 4.18 along b and 4.14 along c, with a mean of 4.18. Well below the gap and above the vibrations, the mean gives a refractive index of 2.043, and the birefringence is 0.017.", "Born charges in e, as means over directions, with their range over an element's sites: Ba +2.78, Tm +3.65 to +3.77, Zn +2.07, O −2.48 to −2.41.", "Static permittivity, with the ions free and the cell held: 17.2 along a, 19.4 along b and 17.8 along c, with a mean of 18.1. Of the 13.9 that the ions add to the mean, 2.03 comes from the vibration at 282 cm⁻¹ (kinetic energy 80% O and 12% Tm), 1.82 from that at 226 cm⁻¹ (88% O and 11% Zn) and 1.59 from that at 295 cm⁻¹ (80% O and 16% Zn). The lowest vibration that adds 0.1 or more is at 75 cm⁻¹ (68% Ba and 28% Tm), and adds 0.11. The polar vibrations' mean frequency, weighted by what each adds and taken over inverse squares, is 180 cm⁻¹.", "Optical vibrations at Γ, without the longitudinal shift, run from 55 to 618 cm⁻¹, and number 105. The lowest one's kinetic energy is 54% Tm, 21% Ba and 16% O, and the highest one's 99% O. With the field that a long polar wave brings, the polar vibrations reach 616 cm⁻¹ at most, so the highest frequency is still the 618 of one that isn't polar."]}, "run_times": {"this_calculation": ["Our DFT code, r²SCAN DFPT Γ-point phonons, permittivity and Born charges with their ground state (36 atoms, 24 k-points, 96-point k-mesh for the field's response in a reduced basis): 28 min on 16 vCPUs (Intel Xeon)."]}}